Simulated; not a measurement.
{"formula": "KNaGeF6", "space_group": "Pnma", "property": "electronic permittivity and Born charges", "method": {"name": "HSE06 perturbation theory, with the ions held, on the structure from r²SCAN", "program": "dft", "known_error": "In our tests of HSE06 on 19 crystals without moments, the electronic permittivity was typically 2% from the measured one, and at worst 35% too low."}, "notes": ["The indices and the reflectance, at normal incidence, hold well below the gap and above the vibrations, and the polarisability is by Clausius and Mossotti's relation. A single permittivity is a mean over directions, and the single index and the reflectance follow from the mean electronic permittivity. The principal indices are listed lowest first, and the birefringence is their spread.", "Tensors have x along a and y in the plane of a and b, and a Born tensor is that of the atom at its site's listed position, with a row for each direction of the field. An element's sites are numbered in the structure's order.", "The remaining notes are on the crystal's structure and ground state.", "The gap of a halide in r²SCAN is typically 25 to 35% too narrow, by our tests."], "caution": "Some of these results are doubtful; see the notes after them.", "values": {"electronic_permittivity": 1.86, "refractive_index": 1.36, "principal_refractive_indices": [1.358, 1.363, 1.366], "birefringence": 0.009, "reflectance_below_the_gap": 0.024, "electronic_polarisability_Å3_per_formula_unit": 6.8, "electronic_permittivity_tensor": [[1.86, 0, 0], [0, 1.87, 0], [0, 0, 1.84]], "born_charges_e": [{"site": "K", "mean": 1.2, "tensor": [[1.2, 0, -0.04], [0, 1.18, 0], [-0.03, 0, 1.22]]}, {"site": "Na", "mean": 1.09, "tensor": [[1.07, 0, 0], [0, 1.14, 0], [-0.04, 0, 1.06]]}, {"site": "Ge", "mean": 3.41, "tensor": [[3.45, 0, 0.04], [0, 3.46, 0], [0.08, 0, 3.31]]}, {"site": "F1", "mean": -0.97, "tensor": [[-1.05, 0, -0.32], [0, -0.78, 0], [-0.32, 0, -1.08]]}, {"site": "F2", "mean": -0.95, "tensor": [[-0.95, 0, -0.34], [0, -0.77, 0], [-0.32, 0, -1.12]]}, {"site": "F3", "mean": -0.95, "tensor": [[-0.93, -0.25, 0.14], [-0.26, -1.07, 0.2], [0.15, 0.19, -0.85]]}, {"site": "F4", "mean": -0.94, "tensor": [[-0.94, -0.19, -0.14], [-0.18, -1.04, -0.14], [-0.13, -0.13, -0.85]]}]}, "structure": {"cell": {"a": 9.57, "b": 5.539, "c": 9.686}, "sites": [["K", "4c", 0.0226, 0.25, 0.1733], ["Na", "4c", 0.3718, 0.25, 0.9565], ["Ge", "4c", 0.2321, 0.25, 0.5818], ["F", "4c", 0.1028, 0.25, 0.4429], ["F", "4c", 0.3579, 0.25, 0.7197], ["F", "8d", 0.132, 0.0155, 0.6617], ["F", "8d", 0.1718, 0.5192, 0.9908]], "relaxed_in": "r²SCAN", "starting_structure": "a calculated one from the Materials Cloud three-dimensional crystals database, as copied in the data set Massive Atomic Diversity"}, "ground_state": {"method": "r²SCAN", "program": "dft", "energy_above_hull_meV_per_atom": 13, "magnetic_order": "none"}, "notes_on_the_results": {"notes": ["The structure's stability wasn't tested in HSE06. In r²SCAN a vibration at Γ is imaginary, at 58i cm⁻¹."]}, "run_times": {"this_property": ["HSE06 single point (36 atoms, 8 k-points): 41 s on 16 vCPUs (Intel Xeon).", "HSE06 DFPT permittivity and Born charges with their ground state (36 atoms, 8 k-points, further k-points of its own for the field's response): 2.0 min on 32 vCPUs (Intel Xeon).", "Together these used 74 vCPU-minutes."]}}